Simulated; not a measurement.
{"formula": "GaAl3O6", "space_group": "P-1", "property": "Seebeck coefficient against doping and temperature", "of": {"carriers": "electrons"}, "method": {"name": "Boltzmann equation at a constant relaxation time, on r²SCAN's bands with spin–orbit coupling", "program": "The DFT code and BoltzTraP2 26.3.1"}, "notes": ["BoltzTraP2 interpolated the bands from 320 k-points that symmetry leaves distinct, and misses further points near the edges by about 1 meV.", "Each mass is that of one parabolic band with as many electrons and the same conductivity or Seebeck coefficient.", "The values without an axis are for grains of all orientations side by side. In so low a symmetry the axes are the conductivity's principal ones, which are found anew at each doping and temperature.", "While one sign of carrier conducts, the coefficient depends on how the relaxation time changes with energy, and not on its length. The second set of values has scattering in proportion to the density of states, which in doped crystals missed measurements by more, nearly always falling short, and sometimes had the wrong sign.", "The highest power factor is sought among the dopings of 10¹⁷ to 10²¹ per cm³ that give the coefficient the carriers' own sign, and leave the Fermi level within 0.5 eV of the gap.", "Doping only moves the Fermi level in the static crystal's bands, which is crude at 10²¹ per cm³. Phonon drag and polarons are left out, and whether the crystal can be so doped or so heated isn't calculated.", "The remaining notes are on the crystal's structure and ground state.", "The gap in r²SCAN is typically 20 to 30% too narrow, by our tests."], "caution": "Some of these results are doubtful; see the notes after them.", "values": {"net_doping_per_cm3": [1e+18, 1e+19, 1e+20, 1e+21], "seebeck_coefficient_microvolt_per_K": {"300 K": [-369, -182, -53, null], "600 K": [-459, -265, -101, null], "900 K": [-513, -317, -139, null]}, "seebeck_coefficient_with_scattering_by_density_of_states_microvolt_per_K": {"300 K": [-320, -141, -32, null], "600 K": [-410, -218, -66, null], "900 K": [-462, -267, -97, null]}, "seebeck_coefficient_by_axis_microvolt_per_K": {"best conducting": {"300 K": [-369, -182, -54, null], "600 K": [-459, -265, -101, null], "900 K": [-513, -317, -140, null]}, "second": {"300 K": [-369, -182, -53, null], "600 K": [-459, -265, -101, null], "900 K": [-513, -317, -139, null]}, "third": {"300 K": [-369, -182, -53, null], "600 K": [-459, -265, -100, null], "900 K": [-512, -316, -139, null]}}, "conductivity_over_relaxation_time_1e18_per_ohm_m_s": {"300 K": [0.073, 0.72, 6.8, null], "600 K": [0.071, 0.7, 6.7, null], "900 K": [0.069, 0.68, 6.5, null]}, "conductivity_over_relaxation_time_by_axis_1e18_per_ohm_m_s": {"best conducting": {"300 K": [0.078, 0.77, 7.3, null], "600 K": [0.076, 0.75, 7.2, null], "900 K": [0.073, 0.73, 7.0, null]}, "second": {"300 K": [0.071, 0.71, 6.6, null], "600 K": [0.069, 0.69, 6.5, null], "900 K": [0.067, 0.67, 6.4, null]}, "third": {"300 K": [0.07, 0.69, 6.5, null], "600 K": [0.067, 0.67, 6.4, null], "900 K": [0.065, 0.65, 6.2, null]}}, "fermi_level_above_the_conduction_band_bottom_eV": {"300 K": [-0.04, 0.03, 0.2, null], "600 K": [-0.15, -0.02, 0.19, null], "900 K": [-0.27, -0.08, 0.17, null]}, "conductivity_mass_in_electron_masses": {"300 K": [0.39, 0.39, 0.41, null], "600 K": [0.4, 0.4, 0.42, null], "900 K": [0.41, 0.41, 0.43, null]}, "seebeck_mass_in_electron_masses": {"300 K": [0.38, 0.38, 0.39, null], "600 K": [0.38, 0.38, 0.39, null], "900 K": [0.39, 0.39, 0.39, null]}, "highest_power_factor_over_relaxation_time_1e10_W_per_m_K2_s": {"300 K": 2.5, "600 K": 7.0, "900 K": 13}, "doping_at_that_power_factor_per_cm3": {"300 K": 2e+19, "600 K": 6e+19, "900 K": 1e+20}, "seebeck_coefficient_at_that_power_factor_microvolt_per_K": {"300 K": -131, "600 K": -135, "900 K": -134}, "gap_of_these_bands_eV": 4.65}, "structure": {"cell": {"a": 5.67, "b": 5.864, "c": 6.13, "alpha": 76.17, "beta": 76.28, "gamma": 89.99}, "sites": [["Ga", "2i", 0.2041, 0.2051, 0.181], ["Al", "2i", 0.2035, 0.7043, 0.1822], ["Al", "2i", 0.3173, 0.0799, 0.6822], ["Al", "2i", 0.3179, 0.579, 0.6813], ["O", "2i", 0.1093, 0.3299, 0.6803], ["O", "2i", 0.1165, 0.8329, 0.6678], ["O", "2i", 0.2577, 0.5078, 0.003], ["O", "2i", 0.2586, 0.9907, 0.0034], ["O", "2i", 0.433, 0.6613, 0.3453], ["O", "2i", 0.4389, 0.1643, 0.3518]], "relaxed_in": "r²SCAN", "starting_structure": "an ordered model of a disordered alloy, made by putting other elements into a structure from the Materials Project or the Crystallography Open Database and relaxing it with the learned potential PET-OMat"}, "ground_state": {"method": "r²SCAN", "program": "dft", "energy_above_hull_meV_per_atom": 12, "magnetic_order": "none"}, "notes_on_the_results": {"notes": ["The bands have a gap of 4.65 eV, against a gap of 4.65 eV without spin–orbit coupling.", "Within 0.3 eV of their bottom, the conduction bands have minima at Γ (one valley).", "A null Seebeck coefficient at one doping is where the Fermi level would lie over 0.5 eV beyond the gap, which wasn't calculated."], "on_the_method": {"known_error": "In our only tests with gaps over 1 eV in r²SCAN, on three oxides and TiCoSb, whose gaps reach 2.2 eV, it fell short of all 14 measured coefficients, typically by a third."}}, "run_times": {"this_property": ["r²SCAN+SOC single point with band energies, 3 runs (20 atoms, 48 k-points): from 17 s (bands at 71 k-points) to 35 s (bands at 188 k-points) on 16 vCPUs (AMD EPYC), summing to 75 s.", "BoltzTraP2, band interpolation and Boltzmann transport (20 atoms, 8 bands, 320 irreducible k-points): 9 s on 4 vCPUs (AMD EPYC).", "BoltzTraP2, band interpolation and search for valleys (20 atoms, 8 bands, 320 irreducible k-points): 5 s on 4 vCPUs (AMD EPYC).", "Together these used 21 vCPU-minutes."]}}